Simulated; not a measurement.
{"formula": "Ho4Po3S4", "space_group": "C2/m", "property": "electric field gradients and quadrupole couplings", "method": {"name": "r²SCAN+rVV10", "program": "our DFT code", "known_error": "In our tests on 74 crystals, 83 quadrupole couplings of various elements lay typically 10% from the measured ones, and within 25% four times in five, though small ones can be far off."}, "notes": ["The gradients are for atoms at rest. Vzz is the tensor's principal value of largest size. A coupling is the size of eQVzz/h, for the isotope's tabulated quadrupole moment Q (Stone, IAEA, INDC(NDS)-0833, 2021). A site's number counts its element's sites in the structure's order.", "Spin–orbit coupling is left out, which can move the gradients at and beside Po. In our tests it moved some heavy elements' by next to nothing, and Bi's in Bi₂Se₃ by over half.", "We haven't compared a gradient at Po1 and Po2 with measurement, so the known error doesn't cover it.", "Any hyperfine field from the 4f moments of Ho is left out.", "The remaining notes are on the crystal's structure and ground state.", "Nearly all the compounds of Po from which the hull is built are copies of like elements' compounds, so a missing competing phase is likelier than usual.", "Ho is calculated as trivalent, with its 4f electrons held in the core, so their moment and levels are left out. Its PAW file is pslibrary's, regenerated with an added f projector that was set by agreement with VASP.", "Without spin–orbit coupling, the gap in r²SCAN+rVV10 of a compound of Pb, Bi or Po can be far wider than the real one, as it is in PbTe and Bi₂Te₃.", "With spin–orbit coupling a gap in r²SCAN+rVV10 is usually too narrow, so it needn't be nearer the real one than the gap without.", "The ground state's values with spin–orbit coupling are our DFT code's without it, plus the changes that VASP finds in r²SCAN, since our DFT code can't add it with our PAW files that hold 4f electrons in the core."], "caution": "Some of these results are doubtful; see the notes after them.", "values": {"sites": {"Ho": {"Vzz_1e21_V_per_m2": null}, "Po1": {"Vzz_1e21_V_per_m2": 31.6, "asymmetry": 0.62}, "Po2": {"Vzz_1e21_V_per_m2": 152, "asymmetry": 0.0}, "S1": {"Vzz_1e21_V_per_m2": -0.49, "asymmetry": 0.87, "Vzz_axis": "at 23° to its shortest bond (to Ho)", "isotope": "33S", "quadrupole_coupling_size_MHz": 0.822, "highest_NQR_line_MHz": 0.46}, "S2": {"Vzz_1e21_V_per_m2": -1.16, "asymmetry": 0.05, "Vzz_axis": "at 43° to its shortest bond (to Ho)", "isotope": "33S", "quadrupole_coupling_size_MHz": 1.94, "highest_NQR_line_MHz": 0.972}}}, "structure": {"cell": {"a": 6.687, "b": 13.949, "c": 6.669, "beta": 102.42}, "sites": [["Ho", "8j", 0.236, 0.3374, 0.7425], ["Po", "2a", 0, 0, 0], ["Po", "4i", 0.3574, 0, 0.646], ["S", "4g", 0, 0.2794, 0], ["S", "4h", 0, 0.2124, 0.5]], "relaxed_in": "r²SCAN+rVV10", "starting_structure": "a guess, made by putting other elements into another crystal's structure, with its cell estimated from like compounds, by learned potentials and a fit to DFT's volumes"}, "ground_state": {"method": "r²SCAN+rVV10", "program": "our DFT code", "energy_above_hull_meV_per_atom": 0, "magnetic_order_without_4f_moments": "none"}, "notes_on_the_results": {"notes": ["In 10²¹ V/m², Vzz comes out as +7.38 (asymmetry 0.58) at Ho. That isn't given as a value, since the 4f electrons are frozen as a round shell, which leaves out their own gradient.", "By Löwdin's projections, S1's p orbital along the axis of Vzz holds 1.58 electrons, and the two across it 1.60 each on average; S2's p orbital along the axis of Vzz holds 1.60 electrons, and the two across it 1.58 each on average. These counts move charge from anions to cations, so they compare only between sites with like neighbours, and to about 0.03 electron. In our tests an imbalance of under 0.2 electron followed the gradient poorly.", "Where the asymmetry is near 1, Vzz's sign and axis say little.", "The remaining notes are on the crystal's structure and ground state.", "The ground state's band edges weren't searched for again with spin–orbit coupling, so its gap with that may be too wide."]}, "run_times": {"this_property": ["Our DFT code, r²SCAN+rVV10 single point with electric field gradients (11 atoms, 135 k-points): 14 s on 16 vCPUs (Intel Xeon).", "Our DFT code, r²SCAN+rVV10 single point (11 atoms, 135 k-points): 9 s on 16 vCPUs (AMD EPYC).", "Together these used 6.1 vCPU-minutes."]}}